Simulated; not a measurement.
{"formula": "Sr2Mg3H10", "space_group": "C2/m", "property": "refractive index and optical absorption", "method": {"name": "r²SCAN by independent particles, moved to HSE06's gap, without excitons, local fields, phonons or spin–orbit coupling", "program": "dft", "known_error": "In our tests on 54 crystals with direct gaps over 1.2 eV, it missed the refractive index measured below the gap by 3% on average, while Abbe numbers were about a quarter too high, and absorption near the edge was often only half the measured."}, "notes": ["The onsets share the error of HSE06's gap. In our tests on 150 semiconductors to which it gave 1 to 4 eV, HSE06 missed the measured gap by 0.3 eV on average, and was up to about 1 eV too narrow in ionic ones.", "Coordinates of k are in the reciprocal axes of the conventional cell.", "The remaining notes are on the crystal's structure and ground state.", "The gap in r²SCAN is typically 20 to 30% too narrow, by our tests."], "structure": {"cell": {"a": 17.508, "b": 5.68, "c": 7.419, "beta": 111.31}, "sites": [["Sr", "4i", 0.1161, 0, 0.7211], ["Sr", "4i", 0.2196, 0, 0.3145], ["Mg", "4g", 0, 0.2428, 0], ["Mg", "4i", 0.3251, 0, 0.9805], ["Mg", "4i", 0.4247, 0, 0.5515], ["H", "4e", 0.25, 0.25, 0], ["H", "4h", 0, 0.2695, 0.5], ["H", "4i", 0.0157, 0, 0.1886], ["H", "4i", 0.262, 0, 0.7124], ["H", "4i", 0.3645, 0, 0.2574], ["H", "4i", 0.4791, 0, 0.8224], ["H", "8j", 0.1134, 0.2291, 0.0277], ["H", "8j", 0.1534, 0.2561, 0.4825]], "relaxed_in": "r²SCAN", "starting_structure": "a calculated one from the Materials Project"}, "values": {"refractive_index_at_long_wavelengths": 1.94, "electronic_permittivity": 3.76, "refractive_index_at_589_nm": 2.01, "refractive_index_at_589_nm_by_polarisation": {"at 35° from c": 1.99, "at 14° from a": 2.01, "along b": 2.01}, "birefringence_at_long_wavelengths": 0.015, "birefringence_at_589_nm": 0.018, "abbe_number": 20, "onset_of_direct_absorption_at_1_per_μm_eV": 4.37, "onset_above_band_gap_eV": 0.5, "onset_of_direct_absorption_at_10_per_μm_eV": 4.92, "direct_absorption_at_589_nm_per_μm": 0, "efficiency_of_an_ideal_solar_cell_0.5_μm_thick_by_direct_absorption_percent": 0.0}, "ground_state": {"method": "r²SCAN", "program": "dft", "energy_above_hull_meV_per_atom": 1, "magnetic_order": "none"}, "notes_on_the_results": {"notes": ["Every transition is moved up by 0.43 eV, which makes the least direct gap 4.17 eV, as in HSE06. The band gap in HSE06 is 3.87 eV, and without phonons nothing is absorbed between the two.", "The transition across r²SCAN's least direct gap, at a point near k = (1, 0.4, 0), is forbidden or nearly so: its Kane energy 2|p|²/m is under 0.01 eV. The first transition at that point whose mean Kane energy is 1 eV or more lies 0.74 eV higher.", "Some polarisation reaches 1 per μm at 4.32 eV, and at 4.43 eV all of them do, a spread of 0.11 eV. The first polarisation lies at 38° from c and the last along b, 90° apart.", "Up to 11 eV, the mean ε₂, smoothed, has a peak of 7.6 at 7.0 eV."]}, "run_times": {"this_property": ["HSE06 single point with band energies (30 atoms, 16 k-points, bands at 6 k-points): 26 s on 16 vCPUs (AMD EPYC).", "r²SCAN single point with independent-particle optics, 2 runs (30 atoms, 48 k-points): 24 s (1 k-point for the optics, 68 empty bands) and 9.8 min (99 empty bands) on 4 vCPUs (AMD EPYC).", "Together these used 48 vCPU-minutes."]}}